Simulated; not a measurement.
{"formula": "BaAl4O7", "space_group": "Pmn2_1", "property": "point defect", "of": {"defect": "Cl on O's site", "site": ["O", "4b", 0.1324, 0.735, 0.8288]}, "method": {"name": "r²SCAN supercell at one k-point, searched from several starting structures in PBEsol, corrected for its size, and set against HSE06's band edges", "program": "VASP 6.6.1, with our DFT code for the band edges and the permittivity, and pydefect 0.10.1 for the correction"}, "notes": ["The remaining notes are on the crystal's structure and ground state.", "The gap in r²SCAN is typically 20 to 30% too narrow, by our tests."], "caution": "Some of these results are doubtful; see the notes after them.", "values": {"host_band_gap_eV": 6.06, "stable_charges": [1, -1], "transition_levels": [{"charges": "+1/-1", "above_valence_band_eV": 5.72, "below_conduction_band_eV": 0.34}], "formation_energy_with_fermi_level_at_valence_band_top_eV": {"+1": -2.71, "-1": 8.73}, "formation_energy_with_fermi_level_in_mid_gap_eV": 0.32, "growth_for_these_energies": {"favours_the_defect": "most", "chemical_potentials_from_elements_at_0_K_eV": {"Cl": -3.83, "O": -5.5}, "in_equilibrium_with": ["the phases into which the crystal would decompose, in its place", "solid Ba₂Al₆O₁₁ (structure by analogy)", "solid Ba₇Al₆₄O₁₀₃ from the Materials Project", "solid BaAl₄ from the Materials Project", "solid BaCl₂ from the Materials Project"]}}, "structure": {"cell": {"a": 12.823, "b": 5.151, "c": 4.902}, "sites": [["Ba", "2a", 0, 0.1774, 0], ["Al", "4b", 0.1188, 0.6794, 0.4802], ["Al", "4b", 0.2495, 0.1781, 0.4708], ["O", "2a", 0, 0.7966, 0.3668], ["O", "4b", 0.1324, 0.735, 0.8288], ["O", "4b", 0.1365, 0.3515, 0.4076], ["O", "4b", 0.2232, 0.8641, 0.3259]], "relaxed_in": "r²SCAN", "starting_structure": "a calculated one from the Alexandria database"}, "ground_state": {"method": "r²SCAN", "program": "our DFT code", "energy_above_hull_meV_per_atom": 38, "magnetic_order": "none"}, "notes_on_the_results": {"notes": ["Charges from +1 to −1 were calculated, in a supercell of 96 atoms whose images lie 10.3 Å apart. There, at one mean-value k-point, away from Γ, VASP relaxed 14 defect structures with PBEsol, and then, with r²SCAN, the best at each charge that the defect held. A relaxation stops, often at its first step in the second functional, once it is predicted to gain under 4 meV more in the first or 8 meV in the second, and that gain is counted. One that runs out of steps may have up to 50 meV left. The size correction (after Kumagai and Oba) uses a static permittivity of 9.0 to 12.8 by axis. Of three sites it is on the one that is lowest at a charge of +1, by 0.76 and 1.94 eV in PBEsol. Its other charges were started only there, and on another site its levels may differ. Of the four sites that O has, only three were calculated.", "Aligned by the mean electrostatic potential, HSE06's valence-band top lies 0.82 eV below r²SCAN's, and its conduction-band bottom 0.17 eV above r²SCAN's, whose gap is 5.07 eV with the supercell's settings. Unless it is said below, a deep level stays put while those edges move, so its depth changes by that edge's shift.", "The level (+1/−1) takes more than one electron at once (negative U), and there the charge 0 lies 0.29 eV higher by a hydrogen-like estimate.", "At a charge of +1, it has 1 Al at 2.16 Å, where O had 2 Al at 1.73 Å (of which 1 Al is now 2.85 Å away), and lies 0.3 Å off the site, and one Al atom has moved 1.1 Å away from the defect's site. At a charge of −1, it has 4 Al at 2.51 to 2.97 Å, 3 O at 2.72 to 2.85 Å and 1 Ba at 2.83 Å, where O had 2 Al at 1.73 Å and 1 O at 2.78 Å (of which 1 Al is now 3.15 Å away), and lies 2.1 Å off the site, and one O atom has moved 0.9 Å away from the defect's site.", "These energies put the crystal 38 meV per atom above its competing phases of other formulas, so it is taken as level with them, which narrows the chemical potentials' range or fixes them.", "Cl₂ and O₂ are taken as no richer than at 1000 K and 1 bar, and all else is at 0 K. With the Fermi level less than 2.71 eV above the valence-band top its energy is below zero, so it would form until it had pushed the Fermi level back. The supercell's shape and volume were held, and the strain around this Cl reaches its images, so the formation energies may be too high or too low.", "At a charge of −1 it has moved so far that it is really an interstitial beside a vacancy. Only the nearest neighbours are listed, so longer bonds may be left out. HSE06 often makes so wide a gap too narrow, by a few tenths of an eV or, in the widest, by over 2 eV, so levels may lie further from one edge or both than is given, and one just inside the true gap may be missed. The edges' error also passes into the formation energies of charged states, and of those with a shallow or localised carrier.", "The remaining notes are on the crystal's structure and ground state.", "Another structure of this formula, one built by analogy with a form of SrAl₄O₇, in space group C2/c, lies 21 meV per atom below the crystal."], "on_the_method": {"known_error": "Twenty donors' levels were 0.15 eV from measured ones on average, but the seven deeper than 0.1 eV were 0.4 off and the worst 1.4; formation energies were 0.5 eV off for Schottky and Frenkel pairs, nearly all in halides, and a like calculation of neutral oxygen vacancies was 0.8 eV off."}}, "run_times": {"this_property": ["Our DFT code, r²SCAN single point (24 atoms, 32 k-points): 23 s on 4 vCPUs (AMD EPYC).", "Our DFT code, HSE06 single point (24 atoms, 18 k-points): 61 s on 16 vCPUs (AMD EPYC).", "Our DFT code, r²SCAN single point with band energies (24 atoms, 64 k-points, bands at 4 k-points): 34 s on 4 vCPUs (AMD EPYC).", "Our DFT code, r²SCAN DFPT Γ-point phonons, permittivity and Born charges with their ground state (24 atoms, 32 k-points, further k-points of its own for the field's response): 64 s on 16 vCPUs (AMD EPYC).", "pydefect, finite-size charge corrections, 13 runs: 2 to 3 s each on 4 vCPUs, summing to 33 s.", "Its runs, timed or not, include those on the perfect crystal, and any on an element, but not those behind its hull of competing phases."]}}